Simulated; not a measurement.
{"formula": "BaCa2Si3O9", "space_group": "P-1", "property": "relaxed structure and formation energy", "method": {"name": "r²SCAN", "program": "dft", "known_error": "On oxides and halides in our tests, it missed measured formation enthalpies by 0.07 eV per atom and volumes by 1% on average. Its competing phases and elements may have used one too. Put on one zero, their energies agreed within 0.13 meV per atom in nine of ten, but about one magnetic run in fifty ended in another state."}, "notes": ["A learned potential took the relaxation's first steps, and DFT finished it. No distortion of lower symmetry was looked for, except any that an order of spins or orbitals brings, so the crystal may be unstable against one.", "The hull is built from a list of measured and predicted phases of these elements, in the same method. Most of those were relaxed by a learned potential and then loosely by DFT, which in a few left the potential's cell as it was.", "A label such as Ca1 counts that element's sites, in the structure's order.", "The formation energy is relative to bcc Ba, fcc Ca, diamond Si and O₂ molecules.", "Our list of phases has no other structure of this formula, so none was compared.", "The gap in r²SCAN is typically 20 to 30% too narrow, by our tests."], "structure": {"cell": {"a": 6.693, "b": 6.759, "c": 9.622, "alpha": 88.28, "beta": 69.79, "gamma": 77.73}, "sites": [["Ba", "2i", 0.1691, 0.4515, 0.1514], ["Ca", "2i", 0.2261, 0.9379, 0.8277], ["Ca", "2i", 0.2749, 0.2208, 0.4891], ["Si", "2i", 0.2306, 0.7351, 0.4809], ["Si", "2i", 0.2917, 0.9413, 0.1951], ["Si", "2i", 0.3766, 0.4036, 0.7764], ["O", "2i", 0.0385, 0.6407, 0.5866], ["O", "2i", 0.138, 0.8618, 0.3548], ["O", "2i", 0.1534, 0.0087, 0.0892], ["O", "2i", 0.2275, 0.601, 0.8755], ["O", "2i", 0.2337, 0.2669, 0.7366], ["O", "2i", 0.337, 0.8729, 0.5557], ["O", "2i", 0.4001, 0.1134, 0.2328], ["O", "2i", 0.4252, 0.5454, 0.3722], ["O", "2i", 0.4826, 0.7298, 0.1242]], "relaxed_in": "r²SCAN", "before_relaxation": {"source": "a measured one from the Crystallography Open Database", "space_group": "P-1", "cell": {"a": 6.686, "b": 6.734, "c": 9.613, "alpha": 88.36, "beta": 69.66, "gamma": 77.72}, "sites": [["Ba", "2i", 0.1701, 0.4527, 0.1514], ["Ca", "2i", 0.2275, 0.937, 0.8281], ["Ca", "2i", 0.2724, 0.2244, 0.4906], ["Si", "2i", 0.2325, 0.734, 0.4813], ["Si", "2i", 0.2905, 0.9413, 0.1962], ["Si", "2i", 0.3747, 0.4034, 0.7779], ["O", "2i", 0.0443, 0.6349, 0.586], ["O", "2i", 0.1381, 0.8598, 0.3559], ["O", "2i", 0.1514, 0.008, 0.0916], ["O", "2i", 0.2268, 0.6009, 0.8772], ["O", "2i", 0.2318, 0.2666, 0.7389], ["O", "2i", 0.3366, 0.873, 0.5563], ["O", "2i", 0.3973, 0.1141, 0.2341], ["O", "2i", 0.4282, 0.5457, 0.3714], ["O", "2i", 0.4823, 0.7305, 0.1245]]}}, "values": {"formation_energy_eV_per_atom": -3.273, "energy_above_hull_meV_per_atom": 0, "cohesive_energy_eV_per_atom": 6.33, "band_gap_eV": 5.49, "gap_is_direct": true, "least_direct_gap_eV": 5.49, "density_g_per_cm3": 3.71, "volume_Å3_per_atom": 13.29, "magnetic_order": "none", "dimensions_of_bonding": 3, "is_polar": false, "nearest_neighbours_Å": {"Si–O": 1.58, "Ca–O": 2.31, "Ba–O": 2.55}, "neighbours": {"Ba": "10 O at 2.55 to 3.37 Å and 3 Si (1 at 3.39, 1 at 3.40 and 1 at 3.42 Å) [1 more O at 3.78 Å]", "Ca1": "6 O at 2.31 to 2.49 Å [CaO₆ octahedron, angles 78 to 104°]", "Ca2": "8 O at 2.32 to 2.94 Å [1 more O at 3.22 Å]", "Si1, Si2 and Si3": "4 O at 1.58 to 1.69 Å [SiO₄ tetrahedron, angles 101 to 118°]", "O1": "1 Si at 1.58 Å, 2 Ca at 2.45 and 2.94 Å and 1 Ba at 2.55 Å", "O2 and O8": "2 Si at 1.67 to 1.69 Å (121 to 126° apart), 1 Ca at 2.66 to 2.82 Å and 1 Ba at 3.30 to 3.37 Å", "O3 and O5": "1 Si at 1.60 Å, 2 Ca at 2.32 to 2.43 Å and 1 Ba at 2.83 to 3.10 Å", "O4": "1 Si at 1.59 Å, 1 Ca at 2.31 Å and 2 Ba at 2.74 and 2.85 Å", "O6": "1 Si at 1.60 Å and 3 Ca (1 at 2.41, 1 at 2.42 and 1 at 2.49 Å)", "O7": "1 Si at 1.61 Å, 2 Ca at 2.31 and 2.39 Å and 1 Ba at 2.73 Å", "O9": "2 Si at 1.68 Å (122° apart) and 2 Ba at 2.95 and 3.05 Å"}, "shortest_distances_of_other_pairs_Å": {"Si–Si": 2.92, "Ca–Si": 3.24, "Ca–Ca": 3.61, "Ba–Ca": 3.78}, "lowest_mixture_of_other_formulas": [{"formula": "CaSiO3", "space_group": "P-1", "share_of_atoms": 0.667, "formation_energy_eV_per_atom": -3.277, "structure_is_from": "the Materials Project"}, {"formula": "BaSiO3", "space_group": "C2/c", "share_of_atoms": 0.333, "formation_energy_eV_per_atom": -3.243, "structure_is_from": "the Materials Project"}], "energy_above_that_mixture_meV_per_atom": -8}, "measured": ["Measured at an unlisted temperature: a = 6.686 Å, b = 6.734 Å, c = 9.613 Å, α = 88.36°, β = 69.66° and γ = 77.72° (Barkley et al., American Mineralogist, 2011; COD 9016694). The relaxed volume is 0.7% larger. In the measured cell, the relaxed fractional coordinates put every atom within 0.05 Å of its measured place.", "Measured: density 3.67 g/cm³ (walstromite).", "Measured: density 3.67 g/cm³ (walstromite, given as specific gravity).", "Measured: volume 13.20 Å³/atom (diffraction).", "Measured: volume 13.19 Å³/atom (diffraction)."], "notes_on_the_results": {"notes": ["Through its 10 O, Ba shares faces with 2 Ca, edges with 2 Ba, 1 Ca and 6 Si, and corners with 4 Ca and 2 Si. Through its 6 O, Ca1 shares edges with 1 Ba and 3 Ca, and corners with 4 Ba and 6 Si. Through its 8 O, Ca2 shares faces with 2 Ba, edges with 4 Ca and 2 Si, and corners with 6 Si. Through its 4 O, Si1 shares edges with 1 Ba and 2 Ca, and corners with 1 Ba, 3 Ca and 2 Si (Si–O–Si 121 to 126°). Through its 4 O, Si2 shares edges with 2 Ba, and corners with 1 Ba, 5 Ca and 2 Si (Si–O–Si 122 to 126°). Through its 4 O, Si3 shares edges with 3 Ba, and corners with 4 Ca and 2 Si (Si–O–Si 121 to 122°).", "The relaxed crystal is itself among the listed phases, one from the Materials Project, and the Materials Project or the COD lists a sample in its space group.", "No moments survive from a start with parallel spins.", "The band gap is direct, at Γ."]}, "run_times": {"relaxation_and_ground_state": ["The learned potential PET-MAD, first guess at the structure, which DFT may not use (30 atoms): 15 s on 4 vCPUs (Intel Xeon).", "r²SCAN single point, 2 runs (30 atoms): 26 s (24 k-points, spin-polarised) and 58 s (120 k-points) on 4 vCPUs.", "r²SCAN relaxation (30 atoms, 24 k-points, 6 steps): 11 s on 16 vCPUs (AMD EPYC).", "r²SCAN single point with band energies, 2 runs (30 atoms, 24 k-points): 14 s (bands at 44 k-points) and 17 s (bands at 105 k-points) on 16 vCPUs (AMD EPYC).", "Together these used 18 vCPU-minutes."]}}